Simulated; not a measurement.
{"material": "amorphous Si₄O₅N₂", "defect": "interstitial Na", "method": "These results are calculated by density functional theory, in the hybrid HSE06 unless a key names another functional. The film is modelled by 6 periodic cells, with no surface, which were chosen from 32 for a low energy, a wide gap and few dangling bonds. First learned NEP potentials quenched them from the melt at about 4 K/ps and a chosen density, with springs against gas molecules, and the learned PET-MAD-S 1.6 annealed those. r²SCAN then aged each by keeping whichever of over 100 local disturbances lowered it, and r²SCAN+rVV10 relaxed it to zero stress. Plain r²SCAN then relaxed its atoms once more. Each site is a random hollow of a cell. The film only relaxes about the defect, and isn't melted or annealed with it, so an impurity that was there during growth may be bonded otherwise. The search can move the defect by a bond or more, and to another place at each charge. Our plane-wave PAW DFT code relaxed each charge at fixed volume and spin, first in r²SCAN (500 eV) from distorted starts and from the neighbouring charges' structures, and then in HSE06 (450 eV) from the best of those, at the k-point (¼, ¼, ¼), with Γ too for the band edges. Spin–orbit coupling and zero-point motion are left out. Charged cells have Kumagai and Oba's correction, and vertical levels that of Gake et al., both in our own code, with the film's dielectric constants from perturbation theory in r²SCAN, at Γ in one to three of its cells.", "known_error": "In our tests, mostly on vacancies, H and main-group guests in oxides and nitrides, a site's thermodynamic level in HSE06 moved by 0.05 eV in VASP at the same structures (root mean square), by 0.2 in a cell four times as large, and by 0.2 with 60% more starts, which moved a mean of six sites by 0.1. Most hardly moved, and a few by 1 eV or more. Those starts moved HSE06's vertical levels by 0.4 eV, and formation energies in both HSE06 and r²SCAN by 0.2, apart from two sites in Si₃N₄. Where we compared them, HSE06's gaps of such cells lay from about 1.5 eV under measured ones (SiO₂ and AlN) to about 1 over (Nb₂O₅), so whether a level near an edge is in a real film's gap isn't settled.", "check_against_measurements": "We found no measured level of an identified defect in an amorphous nitride. In HSE06, eleven vertical levels in amorphous oxides were 0.9 eV from measured absorption, photoemission and detrapping energies (root mean square), which misses our bar of 0.6, though an absorption also has the attraction that these leave out. The error in a change was 1.2 eV, against 2.1 for predicting none. HSE06's thermodynamic levels in two silicate glasses failed against redox potentials in melts: under 80% of pairs were in order, and changes were worse than predicting none. A melt compensates each charge and these cells don't, and the errors follow the defect's charge, by about 1 eV for each unit.", "warnings": ["Some of these results are doubtful; see the notes after them."], "definitions": "A level is the Fermi level at which two relaxed charges are equal in energy, whatever barrier lies between them. A vertical level keeps the atoms of its first charge, and has no attraction between electron and hole. Each method's edges are its own highest filled and lowest empty levels of the same cell with nothing added. They can be tail states, and they and the film's own traps can lie on the miscoordinated atoms that a fast quench leaves. U is the level at which a charge gains an electron less that at which it loses one. It is given only at sites where every carrier is on or beside the defect, and the spin on the Na changes in both steps with no bond between anions made or broken, so its mean needn't be the difference of the mean levels. A carrier counts as spread if under about half of it lies in a sphere of 15 atoms' volume. So small a cell can't hold a shallow, hydrogen-like state. A state with no unpaired electron is spin-restricted. Each method has its own state of each charge, which is the lowest that it found, except that one with a spread carrier has to be 0.7 eV lower to count, and one with a carrier trapped elsewhere 0.5 eV. Charges that weren't tried can be lower, as the film itself can trap further carriers. A bond is any contact within 0.45 Å of the covalent radii's sum that no third atom bridges at over 80°. Formation energies have the Fermi level at the method's own valence edge, and exchange atoms with bcc Na. They leave out what the glass itself gained, where undoing the defect shows a gain. If the Na held all the change, its formal valence would be the charge. An atom's spin or share is that in its Voronoi cell.", "charges_tried": ["+1", "0"], "site": "1 of 6", "place_angstrom": [3.41, 8.69, 4.67], "the_host_cells_atoms_by_number_of_bonds_in_r2scan": {"N": {"3": 20}, "O": {"2": 50}, "Si": {"4": 40}}, "structure_before_relaxing_made_from_the_r2scan_host": {"lattice_angstrom": [[11.574, -0.04, 0.203], [-0.044, 11.236, -0.075], [0.204, -0.074, 11.599]], "positions_angstrom": {"N1": [2.67, 6.9, 1.96], "N2": [1.54, 3.91, 9.04], "N3": [3.67, 4.65, 10.01], "N4": [10.98, 0.37, 2.3], "N5": [0.62, 5.3, 3.11], "N6": [0.27, 7.25, 7.81], "N7": [1.15, 5.14, 0.28], "N8": [6.5, 8.74, 4.16], "N9": [10.29, 5.96, 1.54], "N10": [2.75, 3.07, 4.61], "N11": [1.92, 1.65, 2.44], "N12": [7.87, 10.14, 11.27], "N13": [1.7, 2.28, 6.72], "N14": [1.36, 7.11, 5.52], "N15": [8.42, 1.54, 7.54], "N16": [3.26, 4.47, 2.18], "N17": [1.49, 9.8, 2.0], "N18": [11.43, 2.34, 4.51], "N19": [8.1, 7.32, 2.9], "N20": [2.43, 0.16, 0.03], "O21": [5.03, 6.6, 9.18], "O22": [5.14, 10.23, 11.0], "O23": [9.09, 9.21, 4.62], "O24": [10.49, 8.68, 2.41], "O25": [7.11, 7.86, 7.9], "O26": [2.79, 9.64, 9.6], "O27": [0.71, 4.52, 5.67], "O28": [4.56, 1.7, 6.12], "O29": [4.95, 10.43, 5.58], "O30": [8.1, 6.98, 5.73], "O31": [11.71, 1.29, 11.48], "O32": [6.52, 8.1, 10.41], "O33": [8.93, 1.25, 0.52], "O34": [4.67, 2.24, 2.72], "O35": [6.33, 2.94, 8.44], "O36": [5.36, 6.6, 2.75], "O37": [9.65, 4.29, 3.81], "O38": [0.66, 7.75, 0.39], "O39": [8.67, 1.97, 4.79], "O40": [6.57, 4.82, 10.17], "O41": [9.39, 6.57, 8.12], "O42": [7.19, 5.27, 7.56], "O43": [3.96, 11.08, 2.03], "O44": [6.07, 8.76, 1.37], "O45": [10.72, 8.95, 6.55], "O46": [6.19, 0.11, 3.42], "O47": [8.95, 7.99, 0.44], "O48": [11.11, 3.14, 2.02], "O49": [4.96, 9.07, 8.33], "O50": [9.83, 3.55, 6.44], "O51": [6.29, 0.99, 0.99], "O52": [2.81, 6.11, 7.8], "O53": [3.79, 3.86, 7.25], "O54": [8.78, 3.76, 8.95], "O55": [-0.03, 10.13, 4.14], "O56": [10.63, 6.48, 5.3], "O57": [3.46, 11.07, 7.55], "O58": [9.87, 8.58, 9.67], "O59": [10.29, 10.28, -0.01], "O60": [2.61, 8.63, 7.2], "O61": [1.62, 1.22, 9.22], "O62": [2.36, 2.65, 11.34], "O63": [7.38, 11.01, 5.55], "O64": [10.97, 2.32, 8.45], "O65": [6.02, 0.39, 7.92], "O66": [7.38, 1.24, 10.1], "O67": [10.99, 6.29, 10.4], "O68": [3.18, 8.76, 0.27], "O69": [9.99, 0.11, 6.04], "O70": [4.81, 6.0, 0.34], "Si71": [4.82, 0.29, 6.83], "Si72": [9.46, 7.47, 1.89], "Si73": [10.55, 7.19, 9.12], "Si74": [10.32, 9.93, 5.36], "Si75": [7.99, 6.66, 7.31], "Si76": [7.72, 0.6, 11.55], "Si77": [11.48, 6.28, 0.26], "Si78": [3.31, 2.71, 6.21], "Si79": [10.71, 4.64, 2.61], "Si80": [1.83, 5.39, 1.9], "Si81": [1.97, 8.3, 1.23], "Si82": [9.33, 9.21, 11.08], "Si83": [0.55, 5.83, 4.74], "Si84": [7.03, 1.47, 8.54], "Si85": [4.16, 6.0, 1.83], "Si86": [5.09, 5.49, 10.39], "Si87": [9.56, 2.81, 7.87], "Si88": [7.22, 4.23, 8.8], "Si89": [0.19, 1.89, 2.67], "Si90": [10.39, 0.54, 0.69], "Si91": [3.44, 9.58, 8.15], "Si92": [3.52, 10.02, 10.98], "Si93": [2.18, 4.1, 10.68], "Si94": [6.43, 7.84, 2.67], "Si95": [6.4, 9.29, 11.47], "Si96": [2.42, 0.09, 1.76], "Si97": [11.45, 9.98, 2.73], "Si98": [1.88, 7.21, 7.16], "Si99": [5.89, 7.92, 8.93], "Si100": [1.03, 2.44, 8.3], "Si101": [5.31, 0.81, 2.28], "Si102": [11.34, 7.48, 6.39], "Si103": [2.99, 4.64, 8.42], "Si104": [8.55, 0.85, 5.99], "Si105": [1.13, 3.0, 5.26], "Si106": [1.7, 1.26, 10.84], "Si107": [8.04, 8.01, 4.49], "Si108": [6.23, 10.35, 4.61], "Si109": [3.19, 2.88, 2.95], "Si110": [9.87, 3.07, 4.88], "Na111": [3.41, 8.69, 4.67]}}, "gap_in_hse06_ev": 5.95, "gap_in_r2scan_ev": 4.99, "levels": [{"charges": "+1/0", "above_valence_edge_in_hse06_ev": 5.35, "below_conduction_edge_in_hse06_ev": 0.6, "above_valence_edge_in_r2scan_ev": 4.56, "notes_on_hse06": ["Here a carrier lies mainly on the film's atoms beyond the defect's first neighbours at charge 0, in a trap that the film has anyway or that the defect made."]}], "states_in_hse06": [{"charge": "+1", "unpaired_electrons": 0, "lowest_of_the_charges_tried_at_fermi_levels": "below 5.35 eV", "formation_energy_in_r2scan_ev": -4.12, "correction_included_in_hse06_ev": 0.47, "bonds_of_the_added_Na": "N at 2.46, O at 2.49, O at 2.58 Å", "unpaired_electrons_tried_in_either_method": [0], "starts": {"HSE06": 1, "r²SCAN": 7}, "largest_force_ev_per_angstrom": 0.038, "relaxed_positions_of_atoms_that_moved_over_0.15_angstrom": {"Na111": [2.37, 9.23, 4.72]}}, {"charge": "0", "unpaired_electrons": 1, "carriers": "some trapped elsewhere in the film", "lowest_of_the_charges_tried_at_fermi_levels": "above 5.35 eV", "formation_energy_in_r2scan_ev": 0.44, "bonds_of_the_added_Na": "N at 2.43, O at 2.57, O at 2.58, N at 2.76 Å", "atoms_with_most_spin": [{"atom": "Si109", "spin": 0.31, "from_the_added_atom_angstrom": 5.4, "bonds": "O at 1.68, N at 1.76, N at 1.79, N at 1.92 Å"}, {"atom": "Si80", "spin": 0.17, "from_the_added_atom_angstrom": 4.7, "bonds": "N at 1.73, N at 1.75, N at 1.79, N at 1.82 Å"}, {"atom": "N16", "spin": 0.11, "from_the_added_atom_angstrom": 5.3, "bonds": "Si at 1.73, Si at 1.73, Si at 1.79 Å"}], "other_minima": [{"uncorrected_energy_over_this_in_hse06_ev": 0.05, "unpaired_electrons": 1}], "unpaired_electrons_tried_in_either_method": [1], "starts": {"HSE06": 2, "r²SCAN": 15}, "largest_force_ev_per_angstrom": 0.029, "relaxed_positions_of_atoms_that_moved_over_0.15_angstrom": {"N11": [1.86, 1.49, 2.47], "N16": [3.46, 4.56, 2.19], "O34": [4.51, 2.21, 2.61], "Si80": [1.88, 5.24, 1.97], "Si109": [3.04, 2.96, 2.86], "Na111": [2.38, 9.13, 4.6]}}], "notes_on_the_results": {"warnings": ["HSE06 often shares a hole between two O in silica, as at five of our six sites of Al there, where spin resonance finds it on one."]}}